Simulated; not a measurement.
{"formula": "Ca2PbVCl8", "space_group": "P2/m", "property": "magnetic ground state among collinear orders", "method": {"name": "r²SCAN+U+rVV10 (U = 1 eV on V)", "program": "dft", "known_error": "On oxides and halides with a U in our tests, it told rightly whether a magnet has a net moment or is an antiferromagnet in 158 of 184, missed measured ordered moments by 0.3 μB on average, and gave an order to 10 of 11 that really have none. Its competing phases and elements may have used any of our builds. Put on one zero, their energies agreed within 0.13 meV per atom in nine of ten, but about one magnetic run in fifty ended in another state."}, "notes": ["The moments are spins alone, and a site's is that within a sphere whose radius is about 0.4 of its atom's shortest bond.", "The values with spin–orbit coupling rest on a further run, with no atom moved and the spins started along c. All the others leave it out.", "In our tests on five chlorides and bromides, the gap in r²SCAN with a U was up to 1.5 eV too narrow.", "With spin–orbit coupling a gap in r²SCAN+U+rVV10 is usually too narrow, so it needn't be nearer the real one than the gap without."], "caution": "Some of these results are doubtful; see the notes after them.", "values": {"magnetic_order": "antiferromagnetic", "kind_of_order_is_decided_in_this_method": false, "net_moment_μB_per_formula_unit": 0.0, "site_moments_μB": {"V": [2.52, -2.52]}, "with_spin_orbit": {"sizes_of_spin_moments_μB": {"V": 2.52}}, "without_it_on_the_same_k_points": {"sizes_of_spin_moments_μB": {"V": 2.52}}, "list_of_orders": [{"order": "the ground state's order (spins opposed in all of the V–V pairs at 6.09 Å, none at 6.37 Å and all at 8.22 Å)", "energy_meV_per_magnetic_atom": -0.4}, {"order": "spins opposed in all of the V–V pairs at 6.09 Å, all at 6.37 Å and all at 8.22 Å", "energy_meV_per_magnetic_atom": -0.4}, {"order": "spins opposed in all of the V–V pairs at 6.09 Å, none at 6.37 Å and none at 8.22 Å", "energy_meV_per_magnetic_atom": -0.2}, {"order": "spins opposed in all of the V–V pairs at 6.09 Å, all at 6.37 Å and none at 8.22 Å", "energy_meV_per_magnetic_atom": -0.2}, {"order": "parallel spins", "energy_meV_per_magnetic_atom": 0}]}, "structure": {"cell": {"a": 6.095, "b": 8.22, "c": 6.373, "beta": 90.1}, "sites": [["Ca", "2i", 0, 0.2618, 0], ["Pb", "1g", 0.5, 0, 0.5], ["V", "1h", 0.5, 0.5, 0.5], ["Cl", "2m", 0.235, 0, 0.8647], ["Cl", "2n", 0.2544, 0.5, 0.8243], ["Cl", "4o", 0.264, 0.28, 0.3459]], "relaxed_in": "r²SCAN+U+rVV10 (U = 1 eV on V)", "starting_structure": "a calculated one from the Alexandria database"}, "ground_state": {"method": "r²SCAN+U+rVV10", "program": "dft", "energy_above_hull_meV_per_atom": 49}, "notes_on_the_results": {"notes": ["By their coarse meshes of k-points, the list's energies can be several meV off.", "The lowest orders that were compared lie within 1 meV per magnetic atom of each other, so in this method the crystal would order only below about 10 K, if at all, unless other pairs of spins couple more strongly.", "The magnetic order is undecided, since the lowest states are too close to rank with confidence. One of them has a net moment of 3.0 μB per formula unit, and the values are for another. Spins are opposed in all of the V–V pairs at 6.09 Å and in none at 6.37 Å. The spins form alternating (110) layers, 4.9 Å apart. With its spins parallel, the net moment is 3.00 μB per formula unit, which counts the spin outside the spheres too.", "This is the lowest state found from nine collinear starts. The list's distances and energies, per V, are from rougher runs with fewer k-points, on the structure relaxed from parallel spins. With the full k-points, and relaxed only where that promised a gain, this state lies 0.4 meV per V below parallel spins. Relaxing this order promised next to no gain, so its structure is the one to which the parallel start relaxed. The gap depends on the order: in r²SCAN+U+rVV10 and on the same k-points, another state, with a net moment of 3.0 μB per formula unit, has a gap that is 0.15 eV narrower. The list leaves out further states, from −0.2 up."]}}